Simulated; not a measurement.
{"material": "amorphous Hf₀.₆Ge₀.₄O₂ on 4H-SiC", "family": "amorphous insulators on GaN and silicon carbide", "design": {"channel": "4H-SiC", "host": "Hf", "guest": "Ge", "share": 0.4, "nitrogen": 0}, "what": "one cell of amorphous Hf₀.₆Ge₀.₄O₂", "formula": "Hf21Ge14O70", "method": "Quenched from the melt with the learned potential PET-MAD, which also gave the vibrations, and relaxed with its cell in r²SCAN (our DFT code). The gap with vibrations is from one snapshot, so its difference from the gap at rest is noisy. A gap is at Γ. It passes over one filled level for every 20 anions, and up to as many empty ones that are spread over fewer than ten atoms. The optical permittivity is from r²SCAN in VASP.", "check_against_measurements": {"summary": "Barriers for holes were compared with 18 photoemission values from three groups, mostly of simple oxides on GaN. A change of insulator within one group's values was 0.63 eV off, against 1.03 eV for predicting no change, but among the metal oxides alone it was hardly better than predicting no change. Barriers for electrons failed the same check (1.6 eV off, no better than no change), and oxynitrides, the interface's own dipole and the other properties are unchecked.", "properties": {"barrier for holes": {"bar": "missed, with an error in a change of 0.63 eV, where 0.5 was allowed and predicting no change gives 1.03", "least_change_taken_as_resolved": "0.65 eV"}}, "failed": {"barrier for electrons": "an error in a change of 1.63 eV, against a bar of 0.50 and 1.60 for predicting no change"}}, "known_limit": "Against 12 measured cases on GaN and SiC, ten of this method's conduction edges were within about 0.8 eV, as often high as low. MgO's was about 3 eV too low, and that of an oxide of Al and Ti 1.5 eV too high. So a change in the barrier for electrons between insulators was no better than predicting none.", "caveats": ["By our own rule, a cell is partly crystallised if its cations' strongest Bragg peak is over half a perfect crystal's. Glassy ones have 0.15 to 0.4 of it, and some lie between.", "The hybrid's gaps of these glasses can miss those of real films by about 2 eV either way. Silica's is 9.9 eV against a measured 8.9 (Afanas'ev and Stesmans, 2000), and MgO's barriers on GaN are 2.3 eV for holes and 0.1 for electrons, against a measured 1.2 and 2.8 (Supardan and colleagues, 2019)."], "quench_ps": 14.1, "partly_crystallised": false, "density_g_cm3": 6.66, "optical_permittivity_zz": 3.316, "gap_ev": {"r2scan": 4.301, "hse06": 5.417, "dielectric_dependent_pbe0": 6.69, "dielectric_dependent_pbe0_with_vibrations": 6.311}, "cations": {"Ge": {"anions_around": 4.286, "median_bond_angstrom": 1.772}, "Hf": {"anions_around": 6.476, "median_bond_angstrom": 2.135}}, "largest_force_left_ev_angstrom": 0.064, "structure_from_learned_potential": {"lattice_angstrom": [[11.509, 0.0, 0.0], [0.0, 11.509, 0.0], [0.0, 0.0, 11.509]], "sites_fractional": [["Hf", 0.3148, 0.2504, 0.4773], ["O", 0.2426, 0.5379, 0.1792], ["Hf", 0.2597, 0.9242, 0.9169], ["Hf", 0.3516, 0.509, 0.5867], ["Ge", 0.6449, 0.3888, 0.6968], ["O", 0.8665, 0.893, 0.661], ["O", 0.8004, 0.7695, 0.8564], ["Hf", 0.8575, 0.0245, 0.5431], ["Hf", 0.1486, 0.0129, 0.6139], ["O", 0.2988, 0.1234, 0.3586], ["Hf", 0.1653, 0.4641, 0.0439], ["O", 0.7773, 0.6124, 0.0365], ["O", 0.6241, 0.0503, 0.8419], ["O", 0.5084, 0.9938, 0.0997], ["O", 0.0485, 0.0096, 0.7642], ["O", 0.3618, 0.8231, 0.8149], ["O", 0.6154, 0.7987, 0.7225], ["Ge", 0.6942, 0.6885, 0.9307], ["O", 0.4593, 0.4423, 0.2609], ["O", 0.1477, 0.8321, 0.654], ["O", 0.2288, 0.2321, 0.8339], ["Hf", 0.144, 0.337, 0.7166], ["O", 0.9346, 0.1524, 0.98], ["Ge", 0.8037, 0.7475, 0.4352], ["Ge", 0.1206, 0.5775, 0.8202], ["O", 0.5926, 0.6108, 0.8435], ["Hf", 0.975, 0.8388, 0.8025], ["O", 0.2839, 0.9417, 0.5142], ["O", 0.8931, 0.6856, 0.5437], ["O", 0.5245, 0.032, 0.406], ["O", 0.6665, 0.7039, 0.4819], ["O", 0.1082, 0.8499, 0.9128], ["O", 0.0236, 0.666, 0.7382], ["O", 0.8624, 0.4429, 0.3994], ["Ge", 0.3687, 0.9935, 0.3955], ["O", 0.1848, 0.1881, 0.5937], ["O", 0.681, 0.3297, 0.2925], ["Hf", 0.5836, 0.6461, 0.6508], ["Ge", 0.9065, 0.5345, 0.0352], ["O", 0.2723, 0.6743, 0.5389], ["O", 0.2483, 0.6036, 0.9034], ["O", 0.4397, 0.5614, 0.0307], ["Ge", 0.9414, 0.0994, 0.8367], ["Ge", 0.6053, 0.1995, 0.8648], ["O", 0.8682, 0.3899, 0.0082], ["Hf", 0.5036, 0.7321, 0.3967], ["O", 0.5509, 0.2213, 0.7032], ["O", 0.6493, 0.2098, 0.012], ["Ge", 0.3005, 0.2188, 0.9729], ["O", 0.0202, 0.9956, 0.5078], ["O", 0.2858, 0.4161, 0.4545], ["O", 0.0016, 0.2298, 0.7623], ["O", 0.7089, 0.0666, 0.1931], ["Hf", 0.5873, 0.1462, 0.5425], ["Hf", 0.4788, 0.831, 0.1385], ["O", 0.8664, 0.9677, 0.8749], ["O", 0.6864, 0.3314, 0.8314], ["O", 0.0769, 0.7214, 0.3858], ["O", 0.413, 0.1243, 0.5696], ["O", 0.2904, 0.0164, 0.7517], ["Hf", 0.7166, 0.9281, 0.7621], ["O", 0.6133, 0.8239, 0.2786], ["O", 0.4107, 0.6465, 0.7114], ["O", 0.5791, 0.7637, 0.0045], ["Hf", 0.9928, 0.5879, 0.3249], ["Ge", 0.9472, 0.273, 0.0699], ["O", 0.9193, 0.2055, 0.5116], ["O", 0.4447, 0.6736, 0.2374], ["O", 0.8088, 0.8999, 0.4149], ["O", 0.496, 0.2769, 0.4358], ["O", 0.041, 0.5287, 0.487], ["Hf", 0.3345, 0.8096, 0.6407], ["O", 0.7265, 0.5266, 0.6608], ["Ge", 0.5893, 0.1201, 0.115], ["Ge", 0.8867, 0.259, 0.6524], ["O", 0.7377, 0.3102, 0.5936], ["Ge", 0.3937, 0.5446, 0.1723], ["O", 0.517, 0.4609, 0.6675], ["Hf", 0.1007, 0.6831, 0.5525], ["O", 0.4914, 0.2059, 0.1961], ["O", 0.9058, 0.2433, 0.214], ["O", 0.3247, 0.3354, 0.6591], ["Hf", 0.8732, 0.5088, 0.5573], ["O", 0.959, 0.3985, 0.6567], ["O", 0.4724, 0.8198, 0.5399], ["Hf", 0.3684, 0.1746, 0.7312], ["O", 0.443, 0.2024, 0.8936], ["O", 0.6731, 0.0087, 0.603], ["O", 0.2673, 0.0766, 0.0079], ["O", 0.7367, 0.1243, 0.4246], ["O", 0.8316, 0.1232, 0.7128], ["O", 0.847, 0.6761, 0.3101], ["O", 0.9977, 0.5242, 0.1621], ["Ge", 0.5326, 0.3168, 0.291], ["O", 0.091, 0.3148, 0.0805], ["O", 0.483, 0.5888, 0.4936], ["Hf", 0.6719, 0.9781, 0.3287], ["O", 0.0291, 0.5917, 0.9611], ["O", 0.1148, 0.4259, 0.8629], ["O", 0.3904, 0.8726, 0.3056], ["Hf", 0.8262, 0.2746, 0.3579], ["O", 0.1831, 0.5177, 0.6769], ["O", 0.3061, 0.3534, 0.0343], ["Hf", 0.42, 0.6734, 0.9001], ["O", 0.3477, 0.8095, 0.0275]]}, "structure_after_r2scan": {"lattice_angstrom": [[11.185, 0.057, 0.488], [0.057, 11.518, 0.034], [0.488, 0.034, 11.411]], "sites_fractional": [["Hf", 0.3141, 0.2514, 0.4854], ["O", 0.2269, 0.5309, 0.2094], ["Hf", 0.2457, 0.9285, 0.93], ["Hf", 0.3462, 0.5089, 0.584], ["Ge", 0.6635, 0.4021, 0.645], ["O", 0.8762, 0.8971, 0.674], ["O", 0.7872, 0.7552, 0.8485], ["Hf", 0.8651, 0.0051, 0.5345], ["Hf", 0.1392, 0.0182, 0.6374], ["O", 0.2987, 0.1215, 0.3699], ["Hf", 0.201, 0.4775, 0.028], ["O", 0.7634, 0.5932, 0.0364], ["O", 0.5849, 0.9976, 0.8591], ["O", 0.5059, 0.007, 0.1053], ["O", 0.0296, 0.0147, 0.7856], ["O", 0.3609, 0.8265, 0.8213], ["O", 0.6176, 0.7876, 0.7083], ["Ge", 0.6852, 0.6674, 0.9306], ["O", 0.4805, 0.4603, 0.2528], ["O", 0.1405, 0.8383, 0.6824], ["O", 0.2154, 0.2336, 0.8496], ["Hf", 0.1299, 0.3309, 0.7338], ["O", 0.9336, 0.1362, 0.0208], ["Ge", 0.8228, 0.7391, 0.4023], ["Ge", 0.1044, 0.5809, 0.8073], ["O", 0.5851, 0.5984, 0.842], ["Hf", 0.9689, 0.8263, 0.8206], ["O", 0.2854, 0.939, 0.5297], ["O", 0.904, 0.7117, 0.5241], ["O", 0.5372, 0.0263, 0.4052], ["O", 0.6752, 0.7028, 0.449], ["O", 0.0961, 0.8484, 0.9294], ["O", 0.0194, 0.6548, 0.6961], ["O", 0.8906, 0.4269, 0.4372], ["Ge", 0.3749, 0.9969, 0.4071], ["O", 0.1693, 0.1906, 0.6079], ["O", 0.697, 0.3462, 0.287], ["Hf", 0.5848, 0.6478, 0.6246], ["Ge", 0.9123, 0.5374, 0.0224], ["O", 0.2569, 0.6814, 0.5508], ["O", 0.2305, 0.6127, 0.8942], ["O", 0.3794, 0.5609, 0.0343], ["Ge", 0.913, 0.0885, 0.8779], ["Ge", 0.5877, 0.1472, 0.8591], ["O", 0.8809, 0.3875, 0.0271], ["Hf", 0.5089, 0.7375, 0.3837], ["O", 0.5586, 0.1986, 0.7158], ["O", 0.6498, 0.2036, 0.981], ["Ge", 0.2507, 0.2193, 0.9997], ["O", 0.0398, 0.9508, 0.5126], ["O", 0.2892, 0.4166, 0.4538], ["O", 0.9795, 0.2313, 0.8068], ["O", 0.7156, 0.0853, 0.1771], ["Hf", 0.5962, 0.142, 0.5401], ["Hf", 0.4682, 0.8449, 0.1363], ["O", 0.8491, 0.9455, 0.9048], ["O", 0.7457, 0.3485, 0.7564], ["O", 0.1178, 0.7618, 0.3465], ["O", 0.4149, 0.1242, 0.5751], ["O", 0.2759, 0.0181, 0.761], ["Hf", 0.7124, 0.9098, 0.7685], ["O", 0.6187, 0.8322, 0.2553], ["O", 0.4076, 0.6457, 0.7096], ["O", 0.5608, 0.7487, 0.0022], ["Hf", 0.0691, 0.6155, 0.2901], ["Ge", 0.9602, 0.2695, 0.0854], ["O", 0.9022, 0.174, 0.5731], ["O", 0.4337, 0.6828, 0.233], ["O", 0.823, 0.8946, 0.3901], ["O", 0.4947, 0.2737, 0.4284], ["O", 0.0719, 0.5721, 0.4579], ["Hf", 0.3307, 0.8057, 0.6496], ["O", 0.7408, 0.5381, 0.6136], ["Ge", 0.5905, 0.1326, 0.1082], ["Ge", 0.8674, 0.2542, 0.7072], ["O", 0.6933, 0.2969, 0.5348], ["Ge", 0.3842, 0.5503, 0.1873], ["O", 0.5223, 0.463, 0.6547], ["Hf", 0.0924, 0.7526, 0.5244], ["O", 0.4987, 0.2289, 0.1909], ["O", 0.931, 0.2539, 0.2365], ["O", 0.3256, 0.3288, 0.6594], ["Hf", 0.9277, 0.5263, 0.5661], ["O", 0.9717, 0.3855, 0.66], ["O", 0.4786, 0.81, 0.5392], ["Hf", 0.3641, 0.173, 0.7447], ["O", 0.4273, 0.1712, 0.903], ["O", 0.6881, 0.0093, 0.611], ["O", 0.2313, 0.0735, 0.0296], ["O", 0.756, 0.1121, 0.4139], ["O", 0.7884, 0.1281, 0.7898], ["O", 0.8942, 0.6653, 0.2854], ["O", 0.0324, 0.5445, 0.1161], ["Ge", 0.5445, 0.3298, 0.2897], ["O", 0.116, 0.3013, 0.0689], ["O", 0.4797, 0.5916, 0.4792], ["Hf", 0.6893, 0.9803, 0.3074], ["O", 0.9769, 0.6329, 0.9093], ["O", 0.0959, 0.4399, 0.8847], ["O", 0.3908, 0.8766, 0.3136], ["Hf", 0.8233, 0.2855, 0.3775], ["O", 0.1845, 0.4984, 0.688], ["O", 0.3231, 0.349, 0.0263], ["Hf", 0.4154, 0.6781, 0.8957], ["O", 0.3335, 0.8193, 0.0382]]}, "run_times": ["r²SCAN and HSE06 on the channel's crystal in our DFT code (8 atoms): 8 s on 16 vCPUs (Intel Xeon).", "melt, quench and vibrations of the glass with PET-MAD, 6 runs (105 atoms): 2,201 to 2,334 s each on 4 vCPUs (AMD EPYC).", "r²SCAN relaxation of the glass in our DFT code, 6 runs (105 atoms): 218 to 777 s each on 16 vCPUs (AMD EPYC, Intel Xeon).", "levels of the glass in our DFT code, once with HSE06 and twice with dielectric-dependent PBE0, 6 runs (105 atoms): 454 to 1,635 s each on 16 vCPUs (AMD EPYC, Intel Xeon).", "melt and quench of the insulator on the channel with PET-MAD, 10 runs (279 atoms): 1,330 to 20,921 s each on 16 vCPUs (AMD EPYC).", "r²SCAN relaxation of the stack in our DFT code, 10 runs (375 atoms): 250 to 1,006 s each on 16 vCPUs (AMD EPYC, Intel Xeon)."]}